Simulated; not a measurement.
{"formula": "Sc7Cu2Te2", "space_group": "Imm2", "property": "a calculation that gave no result", "of": {"calculation": "the spins' linear response", "settings": {"transition": "Curie", "functional": "r2SCAN"}}, "method": {"name": "the spins' linear response, for the crystal as relaxed in r²SCAN", "program": "dft"}, "caution": "The crystal's structure or ground state is in some doubt; see the notes after the results.", "structure": {"cell": {"a": 3.78, "b": 14.241, "c": 9.035}, "sites": [["Sc", "2a", 0, 0, 0], ["Sc", "4d", 0, 0.1314, 0.4133], ["Sc", "4d", 0, 0.3135, 0.6217], ["Sc", "4d", 0, 0.3546, 0.2652], ["Cu", "4d", 0, 0.2345, 0.9313], ["Te", "2a", 0, 0, 0.6639], ["Te", "2b", 0, 0.5, 0.7613]], "relaxed_in": "r²SCAN", "starting_structure": "a calculated one, made by putting other elements into a structure from the Materials Project or the Crystallography Open Database and relaxing it with the learned potential PET-OMat"}, "ground_state": {"method": "r²SCAN", "program": "dft", "energy_above_hull_meV_per_atom": 18, "magnetic_order": "ferromagnetic", "kind_of_order_is_decided_in_this_method": false}, "notes_on_the_results": {"notes": ["The calculation in r²SCAN gave no ordering temperature. In this calculation the order doesn't hold, since some of its spins turn over or die, so there are no values.", "The remaining notes are on the crystal's structure and ground state.", "The magnetic order is undecided, since the lowest states are too close to rank with confidence. DFT often gives a metal weak moments that the real one lacks, so this one's may not be real."]}, "run_times": {"this_calculation": ["r²SCAN single point (11 atoms, 81 k-points, spin-polarised, light settings): 38 s on 4 vCPUs (Intel Xeon)."]}}